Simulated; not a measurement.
{"formula": "HgZnSe2", "space_group": "P-4m2", "property": "band gap under pressure", "method": {"name": "r²SCAN+rVV10, from cells of slightly less and more volume with the shape and atoms relaxed, at 0 K", "program": "dft", "known_error": "In our tests of r²SCAN on nine mostly stiff crystals without moments, the gap's dE/d ln V was on average 1.0 eV from the measured one and its dE/dP 7 meV per GPa, though a soft crystal's error per GPa can be many times that."}, "notes": ["The slopes leave out spin–orbit coupling, which can change them."], "caution": "The crystal's structure or ground state is in some doubt; see the notes after the results.", "structure": {"cell": {"a": 4.135, "c": 5.965}, "sites": [["Hg", "1a", 0, 0, 0], ["Zn", "1c", 0.5, 0.5, 0.5], ["Se", "2g", 0, 0.5, 0.2772]], "relaxed_in": "r²SCAN+rVV10", "starting_structure": "a calculated one from the Open Quantum Materials Database"}, "values": {"gap_slope_with_pressure_meV_per_GPa": 38.9, "gap_slope_with_log_volume_eV": -2.34, "least_direct_gap_slope_with_log_volume_eV": -2.34, "hydrostatic_bulk_modulus_GPa": 60.2}, "ground_state": {"method": "r²SCAN+rVV10", "program": "dft", "energy_above_hull_meV_per_atom": 27, "band_gap_eV": 0.36, "band_gap_with_spin_orbit_eV": 0.26, "magnetic_order": "none"}, "notes_on_the_results": {"notes": ["With 1% less and more volume (steps of 0.01 in ln V), and the shape and atoms relaxed, the pressure changes by +0.62 and −0.59 GPa, which is a bulk modulus of 60.2 GPa. Each 1% of volume changes a by 0.36% and c by 0.29%.", "The r²SCAN+rVV10 gap changes by +23 meV when squeezed and by −23 meV when stretched, so dE/d ln V is −2.34 eV and dE/dP is 38.9 meV per GPa.", "The gap stays direct, so the least direct gap has nearly the same slope.", "The remaining notes are on the crystal's structure and ground state.", "Another structure of this formula, one from Alexandria in space group I-42d, lies 11 meV per atom below the crystal.", "In r²SCAN+rVV10, a gap as narrow as this crystal's is often half the real one, or less."]}, "run_times": {"this_property": ["r²SCAN+rVV10 relaxation in a fixed cell, 5 runs (4 atoms, 392 k-points): from 11 s (1 step) to 19 s (3 steps) on 4 vCPUs (AMD EPYC), summing to 72 s.", "r²SCAN+rVV10 single point with band energies, 3 runs (4 atoms, 216 k-points, bands at 64 k-points): 10 to 11 s each on 4 vCPUs (AMD EPYC), summing to 32 s.", "Together these used 6.9 vCPU-minutes."]}}